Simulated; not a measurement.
{"formula": "ScGa3N4", "space_group": "Cm", "property": "effective masses", "method": {"name": "r²SCAN without spin–orbit coupling or phonons, as the bare bands' conductivity masses, averaged over each edge's carriers at 300 K", "program": "The DFT code and BoltzTraP2 26.3.1", "known_error": "In our tests against HSE06 with spin–orbit coupling, r²SCAN's mean masses were 8% off for the electrons of 12 semiconductors and 13% off for the holes of nine, which were mostly too light."}, "notes": ["A carrier's mass is the harmonic mean over directions.", "The distance to the next band is the least at one k-point, among the states within 0.1 eV of the edge.", "Coordinates of k are in the reciprocal axes of the conventional cell.", "The remaining notes are on the crystal's structure and ground state.", "The gap in r²SCAN is typically 20 to 30% too narrow, by our tests."], "values": {"electron_mass_mₑ": 0.23, "electron_masses_by_direction_mₑ": {"along b": 0.21, "normal to the ab plane": 0.22, "along a": 0.26}, "electron_density_of_states_mass_mₑ": 0.22, "effective_density_of_conduction_states_at_300_K_per_cm3": 2.6e+18, "conduction_bottom_at": "Γ", "distance_to_the_next_conduction_band_eV": 1.71, "hole_mass_mₑ": 1.8, "hole_masses_by_direction_mₑ": {"along b": 1.4, "at 2° from a": 1.5, "at 2° from the normal to the ab plane": 3.8}, "hole_density_of_states_mass_mₑ": 3.4, "effective_density_of_valence_states_at_300_K_per_cm3": 1.6e+20, "valence_top_at": "zone-boundary point k = (0, 0, 0.5)", "distance_to_the_next_valence_band_eV": 0.0}, "structure": {"cell": {"a": 11.922, "b": 3.263, "c": 5.664, "beta": 118.33}, "sites": [["Sc", "2a", 0, 0, 0], ["Ga", "2a", 0.2433, 0, 0.9038], ["Ga", "2a", 0.4974, 0, 0.4916], ["Ga", "2a", 0.7493, 0, 0.4161], ["N", "2a", 0.057, 0, 0.7067], ["N", "2a", 0.3067, 0, 0.3015], ["N", "2a", 0.5645, 0, 0.242], ["N", "2a", 0.8014, 0, 0.8011]], "relaxed_in": "r²SCAN", "starting_structure": "an ordered model of a disordered alloy, made by putting other elements into a structure from the Materials Project or the Crystallography Open Database and relaxing it with the learned potential PET-OMat"}, "ground_state": {"method": "r²SCAN", "program": "dft", "energy_above_hull_meV_per_atom": 135, "magnetic_order": "none"}, "notes_on_the_results": {"notes": ["Two bands meet at the valence top."]}, "run_times": {"this_property": ["r²SCAN single point with band energies, 2 runs (8 atoms, 96 k-points): 8 s (bands at 146 k-points) and 11 s (bands at 252 k-points) on 4 vCPUs (AMD EPYC).", "r²SCAN single point with band energies, 3 runs (8 atoms, 96 k-points): from 6 s to 9 s (both of those: bands at 320 k-points) on 16 vCPUs (AMD EPYC), summing to 23 s.", "BoltzTraP2, band interpolation and Boltzmann transport (8 atoms, 4 bands, 652 irreducible k-points): 13 s on 4 vCPUs (AMD EPYC).", "Together these used 8.3 vCPU-minutes."]}}